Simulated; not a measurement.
{"material": "HfO2 with Al on 6.25% of the cation sites and compensating vacancies on 1.56% of the O sites, as a (001) film at -2% biaxial strain", "wanted": "its permittivity, stiffness and piezoelectric constants", "series": ["Fluorite oxides with 2 Al on cation sites and 1 anion vacancy, in a cell of 32 formula units, as a (001) film at -2% strain: the host changes", "HfO2 with 2 Al on cation sites and 1 anion vacancy, in a cell of 32 formula units, as a (001) film: the strain changes", "HfO2 with 2 X on cation sites and 1 anion vacancy, in a cell of 32 formula units, as a (001) film at -2% strain: the element X changes", "HfO2 with 2n Al on cation sites and n anion vacancies, in a cell of 32 formula units, as a (001) film at -2% strain: the number n changes"], "method": "Plane-wave PAW DFT in our DFT code, at 0 K, in a neutral periodic cell of 32 formula units, Hf30Al2O63, with a smooth cutoff centred at 570 eV (510 in HSE06). Structures were searched with the learned potential PET-MAD, and relaxed on the forces of r²SCAN+rVV10. The cations are in one fixed quasi-random arrangement. Vacancies and guest anions are on the lowest sites that a search of each stress-free phase found. The search for the tetragonal phase leans against forms in which Hf and Zr lose their eighth bond, so such a form can lie lower. The film is a bulk cell with no surfaces, whose plane is held at this strain from the same composition's stress-free polar phase (positive is tensile). It can stretch and shear out of that plane. The other phases are clamped to that plane, each in the lowest of the orientations that fit it best. One that wasn't found may last in an orientation that fits less well. Values in r²SCAN, PBEsol and LDA are each relaxed again in that functional, on its own lattice. Gaps are between the last filled and the first empty level on four k-points that include Γ, after a search for lower electronic states, and HSE06's are on the r²SCAN+rVV10 structures. Optical permittivities and Born charges are by perturbation theory, on k-points that our DFT code refines. The ions' harmonic response, the stiffness and the Berry phases are by finite differences on the k-point (¼, ¼, ¼).", "definitions": "Permittivities are relative and at fixed strain, stiffnesses are at fixed field, and piezoelectric constants are the proper ones. All are those of one domain, with no part from moving walls, hopping defects or a change of phase. Axes 1, 2 and 3 are x, y and z, which lie along or near each cell's a, b and c. In the polar phase a is the long axis, and c points along the polarisation as counted from the fluorite structure. The tetragonal phase has a cell like the fluorite's, and its fourfold axis is that of its largest shift, which is usually a. d33f is along the normal of the film, with the plane across it clamped. A mean is a third of the trace. Stiffnesses are the slopes of the stress in the strained state, and C13 is that of σ3. The effective polar frequency is that at which one vibration with all the Born charges' strength would give the ions' part of the permittivity. The shifts are means along axis 3, for a field or a strain along it, and linearity is tested only there. Coordinations are Hoppe's effective ones.", "known_errors": ["Mean errors of r²SCAN+rVV10 against measurements at room temperature, with marks that were set beforehand: monoclinic and polar fluorites' static permittivity, 17% on 4 values (mark 25%); bulk yttria-stabilised zirconia's static permittivity, 21% on 4 values (mark 20%) and 44% on 1 change with doping, which misses; doped tetragonal and cubic films' static permittivity, 41% on 6 values (mark 25%), which misses; yttria-stabilised zirconia's optical permittivity, 9% on 1 value (mark 10%).", "For HfO2 and its alloys alone, the sizes were off by these amounts: static permittivity −31 to +145% (8 values).", "For ZrO2 and its alloys alone, the sizes were off by these amounts: static permittivity −11 to +27% (6 values); optical permittivity +9% (1 value).", "Laboratories differ by up to about half on these permittivities. Stiffnesses, piezoelectric constants, strained films and uncompensated vacancies weren't checked against measurements.", "Against denser k-meshes, in one or two doped cells, the semilocal permittivities, stiffnesses and e33 moved by 0.2% at most, and the shears' e by under 2%, but the one k-point splits tetragonal HfO2's two equal principal values by up to 6%.", "In 16 polar cells VASP, along our DFT code's patterns of shifts, differed on average by 2.9% in the ions' part of ε33, 3.7% in e33 and 0.6% in C33.", "In 3 doped hafnias, the standard deviation between two or three quasi-random arrangements was 0 to 2% in the monoclinic phase's mean static permittivity, 1 to 5% in the polar one's, 18 to 39% in the tetragonal one's and 7 to 43% in e33.", "In 5 doped zirconias, the standard deviation between two or three quasi-random arrangements was 0 to 1% in the monoclinic phase's mean static permittivity, 1 to 10% in the polar one's, 2 to 7% in the tetragonal one's and 3 to 32% in e33."], "doubts": ["Some of these results are doubtful; see the notes after them."], "phases": {"polar orthorhombic (Pca2₁)": {"mean_static_permittivity": {"r²SCAN+rVV10": 21.4, "r²SCAN": 22.1, "PBEsol": 22.6, "LDA": 21.9}, "static_permittivity_normal_to_the_film": {"r²SCAN+rVV10": 25.0, "r²SCAN": 26.0, "PBEsol": 25.9, "LDA": 25.2}, "static_permittivity_11_22_33": {"r²SCAN+rVV10": [18.3, 21.1, 25.0], "r²SCAN": [18.8, 21.6, 26.0], "PBEsol": [19.2, 22.5, 25.9], "LDA": [18.4, 21.9, 25.2]}, "mean_optical_permittivity": {"r²SCAN+rVV10": 4.66, "r²SCAN": 4.63, "PBEsol": 5.05, "LDA": 5.07}, "e33_C_per_m2": {"r²SCAN+rVV10": -0.5, "r²SCAN": -0.58, "PBEsol": -0.4, "LDA": -0.41}, "e31_C_per_m2": {"r²SCAN+rVV10": -0.49, "r²SCAN": -1.0, "PBEsol": -0.34, "LDA": 0.09}, "e32_C_per_m2": {"r²SCAN+rVV10": -1.42, "r²SCAN": -1.45, "PBEsol": -1.38, "LDA": -1.32}, "e15_C_per_m2": {"r²SCAN+rVV10": 0.04, "r²SCAN": -0.13, "PBEsol": 0.07, "LDA": 0.19}, "e24_C_per_m2": {"r²SCAN+rVV10": 1.0, "r²SCAN": 0.96, "PBEsol": 1.03, "LDA": 1.13}, "d33f_pm_per_V": {"r²SCAN+rVV10": -1.14, "r²SCAN": -1.49, "PBEsol": -0.95, "LDA": -0.93}, "C11_C22_C33_GPa": {"r²SCAN+rVV10": [424, 422, 447], "r²SCAN": [403, 418, 439], "PBEsol": [406, 402, 426], "LDA": [436, 426, 451]}, "C23_C13_C12_GPa": {"r²SCAN+rVV10": [158, 129, 195], "r²SCAN": [154, 116, 183], "PBEsol": [153, 127, 189], "LDA": [164, 143, 208]}, "C44_C55_C66_GPa": {"r²SCAN+rVV10": [79, 83, 129], "r²SCAN": [75, 75, 122], "PBEsol": [74, 78, 122], "LDA": [78, 84, 131]}, "gap_eV": {"r²SCAN+rVV10": 4.35, "r²SCAN": 4.37, "PBEsol": 3.84, "LDA": 3.85, "HSE06": 5.5}, "lattice_constants_A": {"r²SCAN+rVV10": [5.118, 4.898, 5.094], "r²SCAN": [5.139, 4.91, 5.106], "PBEsol": [5.114, 4.898, 5.095], "LDA": [5.063, 4.859, 5.054]}, "what_explains_them_in_r²SCAN+rVV10": {"angles_deg": [90.4, 90.5, 90.0], "volume_per_cation_site_A3": 31.93, "density_g_per_cm3": 10.429, "by_element": {"Al": {"coordination": 5.3, "bond_A": 1.913, "bader_charge_e": 2.6, "mean_born_charge_e": 3.37, "shift_against_O_pm_per_MV_per_cm": 0.74, "shift_against_O_pm_per_percent_of_strain": -1.34}, "Hf": {"coordination": 6.7, "bond_A": 2.111, "bader_charge_e": 2.72, "mean_born_charge_e": 5.16, "shift_against_O_pm_per_MV_per_cm": 0.83, "shift_against_O_pm_per_percent_of_strain": -0.5}, "O": {"coordination": 3.4, "bond_A": 2.095, "bader_charge_e": -1.38, "mean_born_charge_e": -2.56}}, "mean_stress_in_the_plane_GPa": -9.6, "anions'_mean_polar_shift_A": 0.259, "vacancies'_and_guest_anions'_sites": [{"what": "anion vacancy", "bonded_sites": ["Al", "Hf", "Hf"], "nearest_dopant_A": 2.1}], "effective_polar_frequency_per_cm": 308, "ions'_part_of_the_permittivity_33": {"linear": 20.3, "between fields of ±1 MV/cm": 20.4}, "with_the_ions_clamped": {"e33_C_per_m2": 0.6, "C33_GPa": 483}, "ions'_part_of_e33_C_per_m2": {"linear": -1.1, "between strains of ±0.5%": -1.1}}}, "tetragonal (P4₂/nmc)": {"orientation": "It has its fourfold axis along the film's normal.", "mean_static_permittivity": {"r²SCAN+rVV10": 25.6, "r²SCAN": 26.3, "PBEsol": 27.7, "LDA": 26.8}, "static_permittivity_normal_to_the_film": {"r²SCAN+rVV10": 19.9, "r²SCAN": 20.1, "PBEsol": 21.2, "LDA": 21.3}, "static_permittivity's_principal_values": {"r²SCAN+rVV10": [19.4, 27.3, 30.0], "r²SCAN": [19.7, 27.9, 31.2], "PBEsol": [20.6, 30.2, 32.2], "LDA": [20.2, 29.6, 30.6]}, "mean_optical_permittivity": {"r²SCAN+rVV10": 4.63, "r²SCAN": 4.6, "PBEsol": 5.02, "LDA": 5.04}, "gap_eV": {"r²SCAN+rVV10": 4.68, "r²SCAN": 4.69, "PBEsol": 4.12, "LDA": 4.1, "HSE06": 5.84}, "lattice_constants_A": {"r²SCAN+rVV10": [5.118, 4.898, 5.195], "r²SCAN": [5.139, 4.91, 5.211], "PBEsol": [5.114, 4.898, 5.191], "LDA": [5.063, 4.859, 5.14]}, "share_of_Hf_and_Zr_with_eight_bonds_of_those_that_vacancies_allow": {"r²SCAN+rVV10": 0.38, "r²SCAN": 0.38, "PBEsol": 0.38, "LDA": 0.46}, "what_explains_them_in_r²SCAN+rVV10": {"angles_deg": [89.0, 89.2, 90.0], "volume_per_cation_site_A3": 32.55, "density_g_per_cm3": 10.229, "by_element": {"Al": {"coordination": 4.0, "bond_A": 1.783, "bader_charge_e": 2.58, "mean_born_charge_e": 3.08, "shift_against_O_pm_per_MV_per_cm": 0.4}, "Hf": {"coordination": 6.5, "bond_A": 2.119, "bader_charge_e": 2.73, "mean_born_charge_e": 5.17, "shift_against_O_pm_per_MV_per_cm": 0.6}, "O": {"coordination": 3.2, "bond_A": 2.091, "bader_charge_e": -1.38, "mean_born_charge_e": -2.56}}, "mean_stress_in_the_plane_GPa": -4.7, "anions'_mean_tetragonal_shift_along_a_b_c_A": [0.02, 0.02, 0.3], "vacancies'_and_guest_anions'_sites": [{"what": "anion vacancy", "bonded_sites": ["Al", "Hf", "Hf", "Hf"], "nearest_dopant_A": 2.1}], "effective_polar_frequency_per_cm": 272, "ions'_part_of_the_permittivity_33": {"linear": 15.3, "between fields of ±1 MV/cm": 15.3}}}, "monoclinic (P2₁/c)": {"orientation": "It has its long axis (when stress-free) along the film's normal and its twofold axis in the film's plane.", "mean_static_permittivity": {"r²SCAN+rVV10": 17.1, "r²SCAN": 17.2, "PBEsol": 18.1, "LDA": 17.0}, "static_permittivity_normal_to_the_film": {"r²SCAN+rVV10": 15.2, "r²SCAN": 15.3, "PBEsol": 16.0, "LDA": 14.9}, "static_permittivity's_principal_values": {"r²SCAN+rVV10": [14.2, 17.8, 19.4], "r²SCAN": [14.4, 17.8, 19.2], "PBEsol": [15.0, 18.8, 20.4], "LDA": [14.2, 17.8, 19.1]}, "mean_optical_permittivity": {"r²SCAN+rVV10": 4.53, "r²SCAN": 4.49, "PBEsol": 4.89, "LDA": 4.92}, "gap_eV": {"r²SCAN+rVV10": 4.4, "r²SCAN": 4.57, "PBEsol": 3.92, "LDA": 3.86, "HSE06": 5.57}, "lattice_constants_A": {"r²SCAN+rVV10": [5.118, 4.898, 5.32], "r²SCAN": [5.139, 4.91, 5.346], "PBEsol": [5.114, 4.898, 5.328], "LDA": [5.063, 4.859, 5.28]}, "what_explains_them_in_r²SCAN+rVV10": {"angles_deg": [97.8, 90.2, 90.0], "volume_per_cation_site_A3": 33.03, "density_g_per_cm3": 10.079, "by_element": {"Al": {"coordination": 5.3, "bond_A": 1.924, "bader_charge_e": 2.59, "mean_born_charge_e": 3.35, "shift_against_O_pm_per_MV_per_cm": 1.17}, "Hf": {"coordination": 6.5, "bond_A": 2.103, "bader_charge_e": 2.71, "mean_born_charge_e": 5.09, "shift_against_O_pm_per_MV_per_cm": 0.39}, "O": {"coordination": 3.3, "bond_A": 2.091, "bader_charge_e": -1.37, "mean_born_charge_e": -2.53}}, "mean_stress_in_the_plane_GPa": -8.5, "vacancies'_and_guest_anions'_sites": [{"what": "anion vacancy", "bonded_sites": ["Al", "Hf", "Hf"], "nearest_dopant_A": 2.0}], "effective_polar_frequency_per_cm": 351, "ions'_part_of_the_permittivity_33": {"linear": 10.8, "between fields of ±1 MV/cm": 10.8}}}}, "changes": {"from": "HfO2 with Al on 6.25% of the cation sites and compensating vacancies on 1.56% of the O sites, as a (001) film at 0% biaxial strain", "the polar phase's static permittivity normal to the film": {"r²SCAN+rVV10": -1.5, "r²SCAN": 0.1, "PBEsol": -1.6, "LDA": -0.4, "methods_agree_on_the_sign": "too close to tell"}, "the polar phase's e33, in C/m²": {"r²SCAN+rVV10": 0.93, "r²SCAN": 0.61, "PBEsol": 1.02, "LDA": 0.84, "methods_agree_on_the_sign": "yes"}, "the polar phase's d33 with its plane clamped, in pm/V": {"r²SCAN+rVV10": 2.74, "r²SCAN": 1.53, "PBEsol": 3.17, "LDA": 2.15, "methods_agree_on_the_sign": "yes"}, "the monoclinic phase's static permittivity normal to the film, with its long axis (when stress-free) along the film's normal and its twofold axis in the film's plane": {"r²SCAN+rVV10": 0.6, "r²SCAN": 0.4, "PBEsol": 0.7, "LDA": 0.2, "methods_agree_on_the_sign": "too close to tell"}}, "r²SCAN+rVV10_structure_of_the_polar_phase": {"cell_A": [[10.237, 0.0, 0.0], [0.0, 9.797, 0.0], [-0.088, -0.078, 10.188]], "fractional_positions": {"Al": "0.0022 0.9902 0.9939; 0.7829 0.5058 0.7306", "Hf": "0.9838 0.9921 0.4984; 0.0156 0.7611 0.7509; 0.0138 0.7655 0.2401; 0.9766 0.4910 0.9932; 0.9858 0.4937 0.4988; 0.0032 0.2541 0.7518; 0.0166 0.2555 0.2491; 0.7693 0.9890 0.7564; 0.7570 0.9903 0.2556; 0.7381 0.7535 0.9902; 0.7336 0.7597 0.5008; 0.7683 0.4891 0.2535; 0.7286 0.2706 0.9857; 0.7360 0.2675 0.5126; 0.4887 0.9869 0.0034; 0.4839 0.9915 0.5040; 0.5193 0.7506 0.7502; 0.5172 0.7537 0.2493; 0.4758 0.4886 0.0048; 0.4848 0.4899 0.5063; 0.5115 0.2605 0.7516; 0.5216 0.2597 0.2573; 0.2673 0.9887 0.7544; 0.2680 0.9900 0.2505; 0.2337 0.7599 0.0006; 0.2330 0.7603 0.4992; 0.2602 0.4900 0.7510; 0.2648 0.4881 0.2524; 0.2258 0.2530 0.0004; 0.2331 0.2599 0.5032", "O": "0.8718 0.8502 0.8702; 0.8820 0.8579 0.6213; 0.8646 0.8526 0.3684; 0.8875 0.9047 0.1107; 0.9328 0.5895 0.8113; 0.8154 0.5911 0.5677; 0.9370 0.5906 0.3159; 0.8176 0.5933 0.0792; 0.8496 0.3722 0.8628; 0.8834 0.3655 0.6265; 0.8701 0.3529 0.3755; 0.8767 0.3409 0.1175; 0.9176 0.1023 0.8677; 0.8265 0.1018 0.5927; 0.9275 0.0910 0.3216; 0.6204 0.8908 0.8748; 0.6330 0.9003 0.6264; 0.6174 0.8967 0.3750; 0.6397 0.8829 0.1252; 0.6876 0.6453 0.8130; 0.5629 0.6670 0.5644; 0.6841 0.6588 0.3208; 0.5642 0.6591 0.0642; 0.5986 0.3813 0.8896; 0.6385 0.4066 0.6422; 0.6212 0.3984 0.3831; 0.6287 0.3956 0.1299; 0.6763 0.1553 0.8220; 0.5670 0.1670 0.5713; 0.6861 0.1609 0.3355; 0.6097 0.1356 0.0898; 0.3710 0.8509 0.8775; 0.3818 0.8525 0.6276; 0.3692 0.8527 0.3759; 0.3864 0.8532 0.1256; 0.4316 0.5845 0.8192; 0.3133 0.5875 0.5675; 0.4344 0.5843 0.3190; 0.3081 0.5862 0.0722; 0.3544 0.3528 0.8763; 0.3801 0.3552 0.6274; 0.3714 0.3505 0.3789; 0.3806 0.3461 0.1279; 0.4323 0.0906 0.8291; 0.3181 0.0903 0.5747; 0.4369 0.0879 0.3211; 0.3260 0.0908 0.0715; 0.1153 0.9037 0.8807; 0.1317 0.9000 0.6256; 0.1164 0.8983 0.3737; 0.1385 0.8932 0.1249; 0.1836 0.6646 0.8189; 0.0655 0.6655 0.5674; 0.1817 0.6643 0.3134; 0.0571 0.6666 0.0599; 0.1069 0.3910 0.8735; 0.1289 0.3960 0.6254; 0.1204 0.3968 0.3748; 0.1263 0.3940 0.1228; 0.1752 0.1581 0.8177; 0.0651 0.1617 0.5714; 0.1838 0.1600 0.3227; 0.0633 0.1439 0.0754"}}, "notes_on_the_results": {"doubts": ["In every method the tetragonal cell has distorted with the cell's own period, and only 38 to 46% of the Hf and Zr that could have eight bonds keep them. That can halve its permittivity."]}, "run_times": ["one phase's search with PET-MAD, and its r²SCAN+rVV10 relaxations in our DFT code, 6 runs (95 atoms): 929 to 3,244 s each on 4 vCPUs (AMD EPYC).", "one phase's r²SCAN+rVV10 relaxations in our DFT code as a clamped film, with starts and steps from PET-MAD, 3 runs (95 atoms): 182 to 370 s each on 8 vCPUs (AMD EPYC).", "r²SCAN+rVV10 relaxations and responses to fields and strains, for 3 phases, in our DFT code (95 atoms): 3,039 s on 16 vCPUs (AMD EPYC 9R45).", "the phases relaxed again in r²SCAN, in our DFT code, with steps from PET-MAD (95 atoms): 256 s on 8 vCPUs (Intel Xeon).", "r²SCAN relaxations and responses to fields and strains, for 3 phases, in our DFT code (95 atoms): 1,943 s on 16 vCPUs (AMD EPYC).", "the phases relaxed again in PBEsol, in our DFT code, with steps from PET-MAD (95 atoms): 136 s on 8 vCPUs (AMD EPYC).", "PBEsol relaxations and responses to fields and strains, for 3 phases, in our DFT code (95 atoms): 1,342 s on 16 vCPUs (AMD EPYC).", "the phases relaxed again in LDA, in our DFT code, with steps from PET-MAD (95 atoms): 117 s on 8 vCPUs (AMD EPYC).", "LDA relaxations and responses to fields and strains, for 3 phases, in our DFT code (95 atoms): 1,606 s on 16 vCPUs (AMD EPYC).", "HSE06 single points in our DFT code, with a search for lower electronic states (95 atoms): 30 s on one H100."]}